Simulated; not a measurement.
{"formula": "TlAuCl2", "space_group": "R-3m", "property": "electric field gradients and quadrupole couplings", "method": {"name": "r²SCAN+rVV10", "program": "dft", "known_error": "These runs use's own PAW data, which differ from the ground state's."}, "notes": ["The gradients are for atoms at rest. Vzz is the tensor's principal value of largest size. A coupling is the size of eQVzz/h, for the isotope's tabulated quadrupole moment Q (Stone, IAEA, INDC(NDS)-0833, 2021).", "Spin–orbit coupling is left out, which can move the gradients at and beside Tl and Au. In our tests it moved some heavy elements' by next to nothing, and Bi's in Bi₂Se₃ by over half.", "We haven't compared a gradient at Tl with measurement, so the known error doesn't cover it.", "The remaining notes are on the crystal's structure and ground state.", "In our tests on compounds of Rh, Ir, Pd, Pt or Au with oxygen or a halogen, the gap in r²SCAN+rVV10 was typically 30 to 50% narrower than HSE06's, which may itself be too wide.", "With spin–orbit coupling a gap in r²SCAN+rVV10 is usually too narrow, so it needn't be nearer the real one than the gap without."], "caution": "The crystal's structure or ground state is in some doubt; see the notes after the results.", "values": {"sites": {"Tl": {"Vzz_1e21_V_per_m2": -8.1, "asymmetry": 0.0}, "Au": {"Vzz_1e21_V_per_m2": -35.1, "asymmetry": 0.0, "Vzz_axis": "along c (towards a neighbouring Cl)", "isotope": "197Au", "quadrupole_coupling_size_MHz": 465, "highest_NQR_line_MHz": 232}, "Cl": {"Vzz_1e21_V_per_m2": 17.3, "asymmetry": 0.0, "isotope": "35Cl", "quadrupole_coupling_size_MHz": 34.2, "highest_NQR_line_MHz": 17.1}}}, "structure": {"cell": {"a": 4.123, "c": 25.678}, "sites": [["Tl", "3a", 0, 0, 0], ["Au", "3b", 0, 0, 0.5], ["Cl", "6c", 0, 0, 0.4115]], "relaxed_in": "r²SCAN+rVV10", "starting_structure": "a calculated one from the Alexandria database"}, "ground_state": {"method": "r²SCAN+rVV10", "program": "dft", "energy_above_hull_meV_per_atom": 168, "magnetic_order": "none"}, "notes_on_the_results": {"notes": ["By Löwdin's projections in the DFT code, Au's d orbitals hold 9.70 electrons, and dxy + dx²−y² − (dxz + dyz)/2 − dz² is +0.27, with z along the axis of Vzz. These counts move charge from anions to cations, so they compare only between sites with like neighbours, and to about 0.03 electron. A positive imbalance makes Vzz more positive, but uneven p orbitals, which aren't counted, often outweigh it.", "The gradient at Au is less sure than the known error says. Those of linear gold(I) were 11 to 38% too small, and those of square-planar gold(III) up to 1.9 mm/s off, most of all where the measured one is near zero.", "The remaining notes are on the crystal's structure and ground state.", "The crystal's relaxation moved far from the starting structure."]}, "run_times": {"this_property": ["r²SCAN+rVV10 single point with electric field gradients (4 atoms, 392 k-points): 12 s on 4 vCPUs (Intel Xeon).", "r²SCAN+rVV10 single point (4 atoms, 392 k-points): 12 s on 4 vCPUs (Intel Xeon).", "Together these used 96 vCPU-seconds."]}}